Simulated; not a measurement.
{"series": "CH3C(CH)C(CH)CH3*, on the clean faces of conductors", "what_changes": "the face", "about": "These values are gathered from the members' own records, and the series may have further members that aren't given here. A pair of members is compared in the methods that have both. The methods disagree on it if two put it in opposite orders, each by more than any stated margin, and it's otherwise too close to tell if one is within that margin. Signs are counted likewise. A percentage is null where the mean size is within the margin. Agreement between methods doesn't show that they're right.", "quantities": [{"quantity": "the energy of 6 CH4(g) → CH3C(CH)C(CH)CH3* + 8 H2(g), in eV", "methods_and_checks": ["Plane-wave PAW DFT. rev-vdW-DF2 made the structures and vibrations, from starts that learned potentials proposed, and r²SCAN+rVV10, optB88-vdW and RPBE are single points on those structures. optB88-vdW is close kin to rev-vdW-DF2, so their agreement shows little, and RPBE has no dispersion, so it binds large fragments too weakly. A star marks what is adsorbed. Each fragment is alone in its cell on a clean face, where a film that grows is crowded and rough. Energies are electronic, with no zero-point energy unless they say so. Against 9 binding energies of H, O and small molecules on Ru, Rh and Ir, derived from measurements, the mean absolute error was 0.33 eV (29% of the mean size) in rev-vdW-DF2, 0.49 (43%) in r²SCAN+rVV10, 0.33 (29%) in optB88-vdW and 0.29 (25%) in RPBE. In rev-vdW-DF2, all of them were too strong. RPBE's error is mostly that of NH₃ and two alkanes, which it binds too weakly or not at all. In rev-vdW-DF2, 7 differences between them of over 0.2 eV (0.61 on average) were 25% off, and 100% had the right sign. So rev-vdW-DF2 missed our pass mark (0.2 eV and 25%, with differences under 50% off and 85% right in sign). Trends between faces are barely tested. No measured case had a halogen, a precursor or a large ligand, or was on Mo or a compound."], "members": [{"member": "Ru(10-11)", "rev-vdW-DF2": 3.4, "r²SCAN+rVV10": 3.77, "optB88-vdW": 3.61, "RPBE": 5.77}, {"member": "RuAl(110)", "rev-vdW-DF2": 4.55, "r²SCAN+rVV10": 5.08, "optB88-vdW": 4.68, "RPBE": 6.6}], "agreement": {"margin": 0.05, "all methods but RPBE": {"on_each_member's_sign": {"agree": 2, "disagree": 0}, "on_each_pair's_order": {"agree": 1, "disagree": 0}}, "all methods": {"on_each_member's_sign": {"agree": 2, "disagree": 0}, "on_each_pair's_order": {"agree": 1, "disagree": 0}}, "r²SCAN+rVV10 against rev-vdW-DF2": {"on_each_member's_sign": {"agree": 2, "disagree": 0}, "on_each_pair's_order": {"agree": 1, "disagree": 0}, "mean_difference": 0.45, "mean_absolute_difference_as_percent_of_the_mean_size": 11.3, "mean_absolute_difference_in_changes_between_members_as_percent_of_their_mean_size": 13.9}, "optB88-vdW against rev-vdW-DF2": {"on_each_member's_sign": {"agree": 2, "disagree": 0}, "on_each_pair's_order": {"agree": 1, "disagree": 0}, "mean_difference": 0.17, "mean_absolute_difference_as_percent_of_the_mean_size": 4.3, "mean_absolute_difference_in_changes_between_members_as_percent_of_their_mean_size": 7.0}, "RPBE against rev-vdW-DF2": {"on_each_member's_sign": {"agree": 2, "disagree": 0}, "on_each_pair's_order": {"agree": 1, "disagree": 0}, "mean_difference": 2.21, "mean_absolute_difference_as_percent_of_the_mean_size": 55.6, "mean_absolute_difference_in_changes_between_members_as_percent_of_their_mean_size": 27.8}}}]}